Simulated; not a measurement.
{"formula": "BaAu4SnSb2", "space_group": "P4/mmm", "property": "Mössbauer parameters", "of": {"nucleus": "121Sb"}, "method": {"name": "r²SCAN+rVV10", "program": "dft", "known_error": "In our tests its isomer shifts missed 16 measured ones by 0.5 mm/s on average, and its quadrupole couplings missed 83 measured ones of various elements, three of them Sb's, by 10% in the median."}, "notes": ["The parameters are for atoms at rest. Velocities are for the γ ray of 37.13 keV. The coupling is eQVzz, for the ground level's tabulated quadrupole moment Q of −543 mb (Stone, IAEA, INDC(NDS)-0833, 2021).", "The isomer shift is against InSb, from the density at the nucleus by a straight line that is fitted to the measured shifts of 16 sites. In our tests that line put InSb itself at +0.47 mm/s, and not at zero. How well it ranks similar crystals hasn't been tested.", "Spin–orbit coupling is left out, which can move the gradients at and beside Au, Sn and Sb. In our tests it moved some heavy elements' by next to nothing, and Bi's in Bi₂Se₃ by over half."], "values": {"sites": {"Sb": {"isomer_shift_mm_per_s": -0.36, "quadrupole_coupling_mm_per_s": -8.01, "Vzz_1e21_V_per_m2": 18.3, "asymmetry": 0, "Vzz_axis": "along c (towards a neighbouring Sb)"}}}, "structure": {"cell": {"a": 4.917, "c": 8.265}, "sites": [["Ba", "1a", 0, 0, 0], ["Au", "4i", 0, 0.5, 0.3264], ["Sn", "1b", 0, 0, 0.5], ["Sb", "2h", 0.5, 0.5, 0.1763]], "relaxed_in": "r²SCAN+rVV10", "starting_structure": "a calculated one from the Alexandria database"}, "ground_state": {"method": "r²SCAN+rVV10", "program": "dft", "energy_above_hull_meV_per_atom": 69, "magnetic_order": "none"}, "notes_on_the_results": {"notes": ["By Löwdin's projections, Sb's valence shell holds 1.68 s and 3.55 p electrons, of which the p orbital along the axis of Vzz holds 1.01 electrons, and the two across it 1.27 each on average. These counts move charge from anions to cations, so they compare only between sites with like neighbours, and to about 0.03 electron. In our tests such counts followed large changes of a gradient, but not always those of about 10%. In a few test crystals an s electron was worth about −19 mm/s of shift, and a p electron +1."]}, "run_times": {"this_property": ["r²SCAN+rVV10 single point with electric field gradients, 2 runs (8 atoms): 9 s (968 k-points) and 15 s (1,960 k-points) on 16 vCPUs (AMD EPYC).", "r²SCAN+rVV10 single point (8 atoms, 432 k-points): 23 s on 4 vCPUs (AMD EPYC).", "Together these used 7.9 vCPU-minutes."]}}